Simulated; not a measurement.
{"material": "Mg(0001) on Si₃N₄(10−10) (α-silicon nitride structure)", "family": "metal films on ceramics with which they would react", "design": {"metal": "Mg(0001)", "substrate": "alpha-Si3N4(10-10)"}, "interface": "Mg(0001) on Si₃N₄(10−10) (α-silicon nitride structure)", "metal_structure": "hcp", "model": "A clean film on a clean face, at 0 K. It is strained to a common cell with at least six of its atoms to a layer, and never to a smaller one or a multiple of that, even where the two lattices match, so it usually meets the face at many different sites. The work of adhesion is the work to part them, or twice the metal's surface energy if that is less. The contact angle follows from it by the Young–Dupré equation.", "method": "r²SCAN+rVV10 with PAW, in the DFT code. The learned potential PET-MAD searched for the face's reconstruction and the film's placing, and DFT relaxed the lowest that it found, with the ceramic's lower half held and the film's outer layers rigid. There is no dipole correction. The search had left different reconstructions on the slab's top and its underside, and the film was laid on each. The first is the top's, and the second is the underside's, copied to the top. The work is counted from the more stable interface, which is the first, to the lower of the two bare slabs and of the two free films. The structures, the distances and the work before the sides relax are that interface's. The ceramic's surface energy is that of a slab with the lower of those two reconstructions on both sides, by r²SCAN+rVV10, with its own PAW datasets and a smooth cutoff centred on 510 eV. Each material's crystal, the ceramic's surface energy and the metal's were calculated once beforehand, and aren't among this design's timed runs. The crystals are from the DFT code, and a surface energy whose method isn't given above is from the DFT code.", "check_against_measurements": {"summary": "This method failed its check. On 45 pairs that would react, changes in the work of adhesion were 1.3 J/m² from those of liquid drops, mostly read at second hand, where 0.45 was allowed and predicting none gives 0.94. Under half of the large changes had the right sign. The drops' works were divided by 0.78, for temperature. A real drop lies on the products of its reaction, while this film lies on the unreacted crystal. The angle was not scored, and the height and any barrier are unchecked.", "properties": {}}, "caution": "Some of these results are doubtful; see the notes after them.", "work_of_adhesion_J_per_m2": 1.33, "work_to_part_J_per_m2": 1.98, "work_to_part_before_sides_relax_J_per_m2": 4.34, "work_to_part_by_PET_MAD_J_per_m2": null, "given_back_as_sides_relax_J_per_m2": null, "contact_angle_degrees": 0, "metal_surface_energy_J_per_m2": 0.66, "ceramic_surface_energy_mean_of_both_faces_J_per_m2": 2.9, "first_layer_above_highest_ceramic_atom_angstrom": 1.58, "first_layer_to_nearest_ceramic_atom": {"Mg–Si": {"least_angstrom": 2.61, "mean_angstrom": 2.76, "film_atoms": 10, "film_atoms_near_the_least": 9, "near_means_within_angstrom": 0.35}, "Mg–N": {"least_angstrom": 2.0, "mean_angstrom": 2.81, "film_atoms": 10, "film_atoms_near_the_least": 4, "near_means_within_angstrom": 0.35}}, "in_the_top_angstrom_of_a_cell_of_the_bare_face": "5 N and 3 Si, for the reconstruction under the film", "area_angstrom2": 86.9, "film_principal_strains": [0.0181, -0.0273], "angle_as_laid_between_film_shortest_in_plane_bond_and_face_shortest_repeat_degrees": 28.9, "k_mesh": [5, 2, 1], "electron_barrier_with_HSE06_edges_eV": 3.01, "ceramic_HSE06_gap_on_its_mesh_eV": 6.14, "barrier_range_over_the_middle_atoms_eV": 0.72, "barrier_definition": "The bulk's HSE06 conduction edge, lined up on the electrostatic potential at the slab's middle atoms, less the slab's r²SCAN+rVV10 Fermi level. The range is the span of those atoms' line-ups. That span is between single sites of a thin, relaxed slab, and isn't the mean's error. In 173 test designs the innermost atoms alone moved the mean by at most about 0.25 eV.", "crystals": ["Si₃N₄ is indexed in P31c, with a = 7.742 Å, c = 5.614 Å, as DFT relaxed it. It started from the Materials Project's entry mp-2245, which PET-MAD relaxed first."], "structure_relaxed_by_PET_MAD": {"cell_angstrom": [[0.0, 5.614, 0.0], [-15.484, 0.0, 0.0], [0.0, 0.0, 33.095]], "elements": ["Si", "Si", "Si", "Si", "N", "N", "N", "N", "N", "N", "N", "N", "N", "N", "Si", "Si", "Si", "Si", "Si", "Si", "Si", "Si", "N", "N", "N", "N", "N", "N", "N", "N", "N", "N", "N", "N", "Si", "Si", "Si", "Si", "Si", "Si", "Si", "Si", "N", "N", "N", "N", "N", "N", "N", "N", "N", "N", "Si", "Si", "Si", "Si", "Si", "Si", "Si", "Si", "N", "N", "N", "N", "N", "N", "N", "N", "N", "N", "Si", "Si", "Si", "Si", "Si", "Si", "Si", "Si", "N", "N", "N", "N", "N", "N", "N", "N", "N", "N", "N", "N", "Si", "Si", "Si", "Si", "Si", "Si", "Si", "Si", "N", "N", "N", "N", "N", "N", "N", "N", "N", "N", "Si", "Si", "Si", "Si", "Mg", "Mg", "Mg", "Mg", "Mg", "Mg", "Mg", "Mg", "Mg", "Mg", "Mg", "Mg", "Mg", "Mg", "Mg", "Mg", "Mg", "Mg", "Mg", "Mg", "Mg", "Mg", "Mg", "Mg", "Mg", "Mg", "Mg", "Mg", "Mg", "Mg", "Mg", "Mg", "Mg", "Mg", "Mg", "Mg", "Mg", "Mg", "Mg", "Mg"], "positions_angstrom": [[-2.397, 2.64, 6.534], [-10.139, 2.64, 6.534], [-4.316, 4.49, 6.71], [-12.058, 4.49, 6.71], [-6.486, 2.674, 5.5], [-14.228, 2.674, 5.5], [-5.366, 0.078, 5.989], [-13.108, 0.078, 5.989], [-3.924, 2.968, 5.928], [-11.666, 2.968, 5.928], [-1.309, 1.409, 6.053], [-9.051, 1.409, 6.053], [-1.311, 3.94, 6.152], [-9.053, 3.94, 6.152], [-0.106, 2.694, 6.346], [-7.848, 2.694, 6.346], [-1.415, 5.501, 6.854], [-9.157, 5.501, 6.854], [-6.213, 0.022, 7.577], [-13.955, 0.022, 7.577], [-5.227, 1.82, 6.013], [-12.969, 1.82, 6.013], [-3.04, 5.444, 7.486], [-10.782, 5.444, 7.486], [-5.354, 4.26, 8.086], [-13.096, 4.26, 8.086], [-0.1, 5.583, 8.052], [-7.843, 5.583, 8.052], [-15.394, 2.735, 8.14], [-7.652, 2.735, 8.14], [-5.274, 1.491, 8.033], [-13.016, 1.491, 8.033], [-2.644, 2.432, 8.268], [-10.386, 2.432, 8.268], [-3.626, 1.061, 8.594], [-11.368, 1.061, 8.594], [-6.079, 2.876, 8.725], [-13.822, 2.876, 8.725], [-1.23, 2.677, 9.21], [-8.972, 2.677, 9.21], [-0.337, 5.523, 9.775], [-8.079, 5.523, 9.775], [-1.194, 1.302, 10.279], [-8.936, 1.302, 10.279], [-1.208, 4.09, 10.213], [-8.95, 4.09, 10.213], [-3.872, 0.802, 10.279], [-11.614, 0.802, 10.279], [-6.017, 2.644, 10.432], [-13.76, 2.644, 10.432], [-6.566, 5.425, 10.652], [-14.308, 5.425, 10.652], [-5.442, 1.1, 10.974], [-13.184, 1.1, 10.974], [-2.522, 1.1, 11.358], [-10.264, 1.1, 11.358], [-6.393, 3.907, 11.523], [-14.135, 3.907, 11.523], [-1.585, 3.887, 11.895], [-9.333, 3.874, 11.876], [-2.733, 2.619, 12.21], [-10.474, 2.613, 12.212], [-2.218, 5.414, 12.456], [-9.953, 5.393, 12.454], [-15.488, 3.592, 12.56], [-7.758, 3.569, 12.558], [-5.077, 1.32, 12.669], [-12.82, 1.309, 12.664], [-5.134, 4.117, 12.715], [-12.862, 4.134, 12.694], [-4.192, 2.743, 13.15], [-11.962, 2.743, 13.113], [-5.156, 5.552, 13.676], [-12.92, 5.549, 13.688], [-2.233, 5.57, 14.172], [-9.989, 5.536, 14.158], [-7.516, 3.92, 14.214], [-15.293, 3.925, 14.244], [-6.724, 5.464, 14.42], [-14.457, 5.453, 14.467], [-1.444, 4.152, 14.767], [-9.153, 4.137, 14.845], [-3.838, 5.598, 14.796], [-11.572, 5.575, 14.801], [-3.932, 2.789, 14.885], [-11.686, 2.767, 14.836], [-1.428, 1.365, 14.722], [-9.161, 1.337, 14.658], [-6.79, 2.68, 15.226], [-14.508, 2.663, 15.162], [-7.555, 1.115, 15.227], [-15.305, 1.111, 15.282], [-2.257, 2.759, 15.414], [-10.043, 2.674, 15.302], [-5.24, 2.841, 16.059], [-13.017, 2.8, 16.009], [-4.061, 5.598, 16.5], [-11.783, 5.61, 16.518], [-5.092, 1.358, 17.034], [-12.822, 1.326, 16.981], [-5.256, 4.382, 16.889], [-12.871, 4.293, 16.984], [0.001, 0.578, 16.932], [-7.783, 0.514, 16.87], [-2.094, 2.616, 17.093], [-9.874, 2.582, 17.017], [-2.797, 5.601, 17.645], [-10.395, 5.451, 17.555], [-1.493, 1.135, 17.7], [-9.238, 1.166, 17.749], [-6.259, 5.712, 17.639], [-14.016, 5.739, 17.703], [-16.126, 7.189, 20.153], [-14.495, 9.982, 20.034], [-19.485, 6.953, 19.014], [-17.53, 9.572, 18.574], [-23.207, 7.362, 19.943], [-21.941, 10.049, 19.939], [-25.78, 5.72, 19.897], [-24.187, 9.842, 17.084], [-28.551, 7.118, 20.056], [-26.807, 9.035, 18.309], [-16.516, 8.982, 22.442], [-14.893, 11.664, 22.561], [-19.527, 8.866, 21.672], [-18.046, 11.698, 22.287], [-22.656, 8.798, 22.542], [-21.084, 11.687, 22.342], [-25.832, 8.618, 21.519], [-24.17, 11.522, 22.459], [-13.369, 8.786, 22.566], [-27.291, 11.492, 22.481], [-14.913, 7.812, 25.033], [-13.365, 10.62, 25.033], [-18.01, 7.812, 25.033], [-16.462, 10.62, 25.033], [-21.107, 7.812, 25.033], [-19.558, 10.62, 25.033], [-24.204, 7.812, 25.033], [-22.655, 10.62, 25.033], [-27.3, 7.812, 25.033], [-25.752, 10.62, 25.033], [-16.462, 8.748, 27.596], [-14.913, 11.555, 27.596], [-19.558, 8.748, 27.596], [-18.01, 11.555, 27.596], [-22.655, 8.748, 27.596], [-21.107, 11.555, 27.596], [-25.752, 8.748, 27.596], [-24.204, 11.555, 27.596], [-13.365, 8.748, 27.596], [-27.3, 11.555, 27.596]]}, "structure_relaxed_by_DFT": {"cell_angstrom": [[0.0, 5.614, 0.0], [-15.484, 0.0, 0.0], [0.0, 0.0, 33.095]], "elements": ["Si", "Si", "Si", "Si", "N", "N", "N", "N", "N", "N", "N", "N", "N", "N", "Si", "Si", "Si", "Si", "Si", "Si", "Si", "Si", "N", "N", "N", "N", "N", "N", "N", "N", "N", "N", "N", "N", "Si", "Si", "Si", "Si", "Si", "Si", "Si", "Si", "N", "N", "N", "N", "N", "N", "N", "N", "N", "N", "Si", "Si", "Si", "Si", "Si", "Si", "Si", "Si", "N", "N", "N", "N", "N", "N", "N", "N", "N", "N", "Si", "Si", "Si", "Si", "Si", "Si", "Si", "Si", "N", "N", "N", "N", "N", "N", "N", "N", "N", "N", "N", "N", "Si", "Si", "Si", "Si", "Si", "Si", "Si", "Si", "N", "N", "N", "N", "N", "N", "N", "N", "N", "N", "Si", "Si", "Si", "Si", "Mg", "Mg", "Mg", "Mg", "Mg", "Mg", "Mg", "Mg", "Mg", "Mg", "Mg", "Mg", "Mg", "Mg", "Mg", "Mg", "Mg", "Mg", "Mg", "Mg", "Mg", "Mg", "Mg", "Mg", "Mg", "Mg", "Mg", "Mg", "Mg", "Mg", "Mg", "Mg", "Mg", "Mg", "Mg", "Mg", "Mg", "Mg", "Mg", "Mg"], "positions_angstrom": [[-2.397, 2.64, 6.534], [-10.139, 2.64, 6.534], [-4.316, 4.49, 6.71], [-12.058, 4.49, 6.71], [-6.486, 2.674, 5.5], [-14.228, 2.674, 5.5], [-5.366, 0.078, 5.989], [-13.108, 0.078, 5.989], [-3.924, 2.968, 5.928], [-11.666, 2.968, 5.928], [-1.309, 1.409, 6.053], [-9.051, 1.409, 6.053], [-1.311, 3.94, 6.152], [-9.053, 3.94, 6.152], [-0.106, 2.694, 6.346], [-7.848, 2.694, 6.346], [-1.415, 5.501, 6.854], [-9.157, 5.501, 6.854], [-6.213, 0.022, 7.577], [-13.955, 0.022, 7.577], [-5.227, 1.82, 6.013], [-12.969, 1.82, 6.013], [-3.04, 5.444, 7.486], [-10.782, 5.444, 7.486], [-5.354, 4.26, 8.086], [-13.096, 4.26, 8.086], [-0.1, 5.583, 8.052], [-7.843, 5.583, 8.052], [-15.394, 2.735, 8.14], [-7.652, 2.735, 8.14], [-5.274, 1.491, 8.033], [-13.016, 1.491, 8.033], [-2.644, 2.432, 8.268], [-10.386, 2.432, 8.268], [-3.626, 1.061, 8.594], [-11.368, 1.061, 8.594], [-6.079, 2.876, 8.725], [-13.822, 2.876, 8.725], [-1.23, 2.677, 9.21], [-8.972, 2.677, 9.21], [-0.337, 5.523, 9.775], [-8.079, 5.523, 9.775], [-1.194, 1.302, 10.279], [-8.936, 1.302, 10.279], [-1.208, 4.09, 10.213], [-8.95, 4.09, 10.213], [-3.872, 0.802, 10.279], [-11.614, 0.802, 10.279], [-6.017, 2.644, 10.432], [-13.76, 2.644, 10.432], [-6.566, 5.425, 10.652], [-14.308, 5.425, 10.652], [-5.442, 1.1, 10.974], [-13.184, 1.1, 10.974], [-2.522, 1.1, 11.358], [-10.264, 1.1, 11.358], [-6.393, 3.907, 11.523], [-14.135, 3.907, 11.523], [-1.586, 3.886, 11.903], [-9.33, 3.875, 11.882], [-2.734, 2.617, 12.201], [-10.474, 2.614, 12.198], [-2.224, 5.412, 12.448], [-9.959, 5.392, 12.445], [-15.486, 3.596, 12.552], [-7.756, 3.577, 12.549], [-5.076, 1.316, 12.658], [-12.817, 1.305, 12.653], [-5.128, 4.116, 12.699], [-12.855, 4.133, 12.676], [-4.194, 2.74, 13.155], [-11.962, 2.741, 13.107], [-5.157, 5.547, 13.671], [-12.915, 5.543, 13.683], [-2.23, 5.567, 14.172], [-9.978, 5.537, 14.157], [-7.51, 3.912, 14.218], [-15.289, 3.919, 14.243], [-6.723, 5.458, 14.406], [-14.455, 5.447, 14.448], [-1.444, 4.142, 14.746], [-9.148, 4.136, 14.826], [-3.837, 5.602, 14.778], [-11.566, 5.57, 14.781], [-3.927, 2.786, 14.88], [-11.681, 2.762, 14.815], [-1.415, 1.36, 14.695], [-9.15, 1.34, 14.636], [-6.775, 2.666, 15.202], [-14.502, 2.655, 15.148], [-7.551, 1.107, 15.229], [-15.301, 1.104, 15.276], [-2.248, 2.743, 15.406], [-10.036, 2.673, 15.294], [-5.24, 2.834, 16.075], [-13.006, 2.789, 16.006], [-4.07, 5.602, 16.49], [-11.775, 5.597, 16.506], [-5.108, 1.342, 17.024], [-12.832, 1.299, 16.934], [-5.269, 4.39, 16.857], [-12.859, 4.28, 16.955], [0.004, 0.566, 16.908], [-7.785, 0.514, 16.849], [-2.078, 2.595, 17.072], [-9.897, 2.58, 16.991], [-2.797, 5.599, 17.618], [-10.399, 5.46, 17.546], [-1.472, 1.126, 17.739], [-9.234, 1.183, 17.757], [-6.282, 5.687, 17.681], [-14.021, 5.735, 17.716], [-16.241, 7.218, 20.199], [-14.519, 10.018, 20.051], [-19.477, 6.893, 19.03], [-17.566, 9.554, 18.55], [-23.407, 7.613, 19.962], [-22.295, 10.303, 20.031], [-25.841, 5.777, 19.903], [-24.197, 9.835, 17.168], [-28.602, 7.175, 20.113], [-26.818, 9.033, 18.349], [-16.532, 9.012, 22.492], [-14.926, 11.706, 22.591], [-19.557, 8.9, 21.612], [-18.059, 11.722, 22.387], [-22.65, 8.858, 22.602], [-21.084, 11.75, 22.361], [-25.892, 8.705, 21.722], [-24.184, 11.603, 22.473], [-13.402, 8.83, 22.608], [-27.321, 11.529, 22.506], [-14.92, 7.842, 25.04], [-13.372, 10.649, 25.04], [-18.017, 7.842, 25.04], [-16.469, 10.649, 25.04], [-21.114, 7.842, 25.04], [-19.566, 10.649, 25.04], [-24.211, 7.842, 25.04], [-22.663, 10.649, 25.04], [-27.308, 7.842, 25.04], [-25.76, 10.649, 25.04], [-16.469, 8.778, 27.603], [-14.92, 11.585, 27.603], [-19.566, 8.778, 27.603], [-18.017, 11.585, 27.603], [-22.663, 8.778, 27.603], [-21.114, 11.585, 27.603], [-25.76, 8.778, 27.603], [-24.211, 11.585, 27.603], [-13.372, 8.778, 27.603], [-27.308, 11.585, 27.603]]}, "work_of_adhesion_is_capped": "The calculated work to part is larger than the metal's own work of cohesion, so the work of adhesion is the latter. The work to part is the interface's, and a margin of under about 0.1 J/m² doesn't settle which would break first.", "notes_on_the_results": {"warnings": ["The first layer's atoms have moved sideways against one another by 0.7 Å in rms, so that layer has turned or rearranged under the rest of the film, and the results are for that structure.", "The first layer has been pulled out of shape. For 1 of its 10 Mg, the nearest atom of the film's other layers is 4.99 Å away, against 3.14 Å as it was laid. Parting the film just behind that layer wasn't calculated.", "The film lies on a reconstruction that, when bare, is 0.28 J/m² above the other. The work to part assumes that the face has time to rebuild as it's bared, and would be 2.26 J/m² if it hadn't. A film that is laid cold may stay on the lower reconstruction, where it takes 0.99 J/m² to part.", "The face's reconstructions come from short searches, so the film or the bare face may prefer yet another.", "In every placing that PET-MAD tried, some atom left its layer, so this interface is not abrupt.", "By PET-MAD's energies of known phases, these two would react, by 0.24 eV an atom. This is their contact before any new phase has grown."], "why_null": "work_to_part_by_PET_MAD_J_per_m2 and given_back_as_sides_relax_J_per_m2 weren't calculated for the slabs that give the work to part."}, "run_times": ["search of a film's placings with PET-MAD (152 atoms): 255 s on 16 vCPUs (AMD EPYC).", "r²SCAN+rVV10 relaxation of a slab, 5 runs (40 to 152 atoms): 56 to 1,870 s each on 16 vCPUs (Intel Xeon).", "r²SCAN+rVV10 single point of a bare slab, 2 runs (112 atoms): 47 to 137 s each on 16 vCPUs (Intel Xeon).", "r²SCAN+rVV10 single point of a bare film in the DFT code, 2 runs (40 atoms): 35 to 38 s each on 16 vCPUs (AMD EPYC, Intel Xeon).", "r²SCAN+rVV10 single point of a joined cell, 2 runs (152 atoms): 73 to 89 s each on 16 vCPUs (AMD EPYC, Intel Xeon).", "r²SCAN+rVV10 single point of a crystal (28 atoms): 23 s on 16 vCPUs (Intel Xeon).", "HSE06 single point of a crystal (28 atoms): 81 s on 16 vCPUs (Intel Xeon).", "search of a film's placings with PET-MAD (152 atoms): 130 s on 16 vCPUs (Intel Xeon).", "r²SCAN+rVV10 relaxation of a joined cell (152 atoms): 563 s on 16 vCPUs (Intel Xeon).", "r²SCAN+rVV10 relaxation of a bare slab, 2 runs (112 atoms): 231 to 1,234 s each on 16 vCPUs (Intel Xeon).", "r²SCAN+rVV10 relaxation of a bare film in the DFT code, 2 runs (40 atoms): 88 to 217 s each on 16 vCPUs (AMD EPYC, Intel Xeon)."]}